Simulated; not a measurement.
{"formula": "PbTi(PO4)2", "space_group": "C2/c", "property": "elastic stiffness", "method": {"name": "r²SCAN, from the stresses under strains of about 1% with the atoms relaxed, at 0 K", "program": "dft", "known_error": "In our tests of r²SCAN on semiconductors and insulators without moments, the bulk modulus was typically 6% from the measured one (167 crystals), and the shear modulus 4%, mostly too high (57)."}, "notes": ["The constants are the independent ones, in Voigt's notation, with x along a and y in the plane of a and b.", "The first three moduli are a polycrystal's, as Hill's means of Reuss's and Voigt's bounds, and they give the sound speeds and the Debye temperature. The hydrostatic bulk modulus is a single crystal's, in the limit of zero pressure. The minimum conductivity is Cahill's estimate of what vibrations alone would carry in the same solid fully disordered, at high temperature, and isn't the crystal's.", "An elastically stable crystal can still have unstable vibrations.", "The values leave out spin–orbit coupling.", "The remaining notes are on the crystal's structure and ground state.", "In a wide-gap oxide of Ti, V, Nb, Ta, Mo or W, the gap in r²SCAN is typically 0 to 15% below the measured edge of absorption, by our tests."], "structure": {"cell": {"a": 16.72, "b": 5.18, "c": 8.249, "beta": 116.22}, "sites": [["Pb", "4e", 0, 0.662, 0.25], ["Ti", "4c", 0.25, 0.25, 0], ["P", "8f", 0.1441, 0.2374, 0.2585], ["O", "8f", 0.0505, 0.2923, 0.1137], ["O", "8f", 0.1478, 0.0247, 0.8511], ["O", "8f", 0.169, 0.4551, 0.4025], ["O", "8f", 0.2142, 0.2313, 0.1865]], "relaxed_in": "r²SCAN", "starting_structure": "a calculated one from the Materials Project"}, "values": {"bulk_modulus_GPa": 62.5, "shear_modulus_GPa": 42.6, "young_modulus_GPa": 104, "poisson_ratio": 0.22, "elastically_stable": true, "elastic_constants_GPa": {"C11": 87.4, "C12": 47.2, "C13": 23.7, "C22": 181, "C23": 50.9, "C33": 98.3, "C44": 63.7, "C55": 34.1, "C66": 44.0, "C15": 6.6, "C25": 3.7, "C35": -2.1, "C46": 6.3}, "density_g_per_cm3": 4.61, "hydrostatic_bulk_modulus_GPa": 57.2, "bulk_modulus_bounds_GPa": [57.2, 67.8], "shear_modulus_bounds_GPa": [40.5, 44.7], "universal_anisotropy_index": 0.7, "bulk_over_shear_modulus": 1.47, "young_moduli_along_x_y_z_GPa": [72.7, 140, 82.1], "linear_compressibilities_along_x_y_z_per_TPa": [8.92, 1.15, 7.4], "longitudinal_sound_speed_km_per_s": 5.09, "transverse_sound_speed_km_per_s": 3.04, "mean_sound_speed_km_per_s": 3.36, "debye_temperature_K": 422, "minimum_lattice_thermal_conductivity_W_per_m_K": 1.1}, "ground_state": {"method": "r²SCAN", "program": "dft", "energy_above_hull_meV_per_atom": 0, "magnetic_order": "none"}, "run_times": {"this_property": ["r²SCAN relaxation in a fixed cell for the elastic constants, 9 runs (24 atoms, 60 k-points): from 15 s (4 steps) to 34 s (7 steps) on 16 vCPUs (AMD EPYC), summing to 3.8 min."]}}